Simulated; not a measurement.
{"subject": "2H-WSe₂ with Os on 4.17% of the W sites (6.7×10²⁰ cm⁻³)", "series": ["Dopants on 4.17% of the W sites of 2H-WSe₂ (6.7×10²⁰ cm⁻³)", "Os on W in 2H-WSe₂"], "host": {"name": "2H-WSe₂", "space_group": "P6_3/mmc", "conventional_vectors_ang": {"a": [3.3, 0.0, 0.0], "b": [-1.65, 2.858, 0.0], "c": [0.0, 0.0, 13.151]}, "about": "Its lattice was relaxed beforehand in our DFT code, with r²SCAN+rVV10. It's the bulk layered crystal, and not a monolayer. Where the cell has several layers, only one holds a dopant.", "conduction_edge_at": "0.54 of the way from Γ to K", "valence_edge_at": "Γ"}, "cell": {"about": "One neutral dopant in a periodic cell with the undoped lattice, so the dopants form an ordered array, all of them substitutional, with no pairs, clusters or compensating defects. It doesn't show whether so much can be dissolved, or how much of it would be active in a real sample. In particular, one neutral dopant can't form a negative DX centre by taking another's electron.", "formula": "W23Se48Os", "nearest_dopants_apart_ang": 11.4, "vectors_ang": [[-9.9, -5.716, 0.0], [-9.9, 5.716, 0.0], [0.0, 0.0, -13.151]]}, "structure": {"method": "r²SCAN+rVV10 in VASP 6.6.1 (our patched build), on a k-mesh of 3×3×3, through Γ, with our own optimiser. PBEsol first relaxed 6 starts with no symmetry in a cell of 72 atoms: the dopant on its site, with its neighbours moved out or in, with a bond broken in either of two ways, and shaken. r²SCAN+rVV10 then relaxed the lowest few there, each with the symmetry that it nearly had, and the best once more with no symmetry and a bond stretched. A form with less symmetry is taken only if it's lower by about 0.03 eV. In r²SCAN+rVV10, a dopant whose valence differs from the replaced atom's began with a moment, and unless one is given lost it, or was lower without it. A hybrid's own relaxation, which wasn't run, might trap a carrier that this leaves free.", "known_error": "The search can miss a lower form for a dopant with two or more spare electrons. ", "site": "W site, beside 6 Se", "point_group": "mm2", "keeps_the_site's_symmetry": false, "dopant's_move_ang": 0.32, "bonds_ang": ["Se 2.437", "Se 2.437", "Se 2.542", "Se 2.542", "Se 2.542", "Se 2.542"], "the_replaced_atom's_bonds_ang": ["Se 2.533", "Se 2.533", "Se 2.533", "Se 2.533", "Se 2.533", "Se 2.533"], "atoms_near_the_dopant_ang": ["Os 0.000 0.000 0.000", "Se -1.476 -0.852 1.743", "Se -1.476 -0.852 -1.743", "Se 0.334 1.969 1.572", "Se 0.334 1.969 -1.571", "Se 1.873 -0.695 1.572", "Se 1.873 -0.695 -1.571", "W -3.025 0.122 0.000", "W -1.407 -2.681 0.000", "W 1.929 -2.684 0.000", "W -1.360 3.013 0.000", "W 2.050 3.073 0.000", "W 3.686 0.239 0.000", "Se 0.275 -3.640 1.658", "Se 0.275 -3.640 -1.658", "Se -3.015 2.058 1.658", "Se -3.015 2.058 -1.658"], "other_forms": [{"energy_over_it_eV": 0.37, "site": "W site, beside 6 Se", "point_group": "-6m2", "keeps_the_site's_symmetry": true, "dopant's_move_ang": 0.0, "bonds_ang": ["Se 2.503", "Se 2.503", "Se 2.503", "Se 2.503", "Se 2.503", "Se 2.503"], "moment_bohr_magnetons": 1.84}]}, "lattice_strain": {"method": "r²SCAN+rVV10 in VASP 6.6.1 (our patched build): the doped cell's stress, less the undoped cell's and corrected for the plane waves' cutoff and the forces left on its atoms, over the host's stiffness. This is the strain that would free the cell, to first order, averaged over the dopant's orientations. It includes the free carriers' own effect. The bands below are at the undoped lattice, and the gap's further change is the undoped host's under this strain, in r²SCAN+rVV10.", "known_error": "Against measured lattices, for 17 dopants in Si, Ge, diamond, GaAs, GaSb and two oxides, the median error in the strain over the dopants' density was 0.25 Å³, or 9%, with every sign right, which passed our check. In those oxides, Nb's in SrTiO₃ was 1% too large, and Sn's in In₂O₃ 37% too small. It has no layered host.", "mean_linear_strain_percent": 0.039, "by_axis_percent": {"across c": 0.085, "along c": -0.052}, "linear_strain_over_the_dopants'_density_ang3": 0.59, "gap's_further_change_eV": -0.003}, "bands": {"method": "Each method is a self-consistent run in VASP 6.6.1 (our patched build) on the structure above, with a Gaussian smearing of 0.08 eV and no spin–orbit coupling. Our own script unfolds its orbitals by projecting them on the host's Bloch states. A doped cell's band edge is where most of the weight of the host's edge state has gone, so the dopant's own states may lie in the gap beyond it. Where the dopant splits degenerate states, an edge or valley is the mean of those that fold onto one k-point of the cell. Changes are from the same cell with no dopant, and an edge's own shift is against the mean potential at the cores of the host's atoms beyond the dopant's neighbours. A share on an atom is that of the weight within all the atoms' spheres. Carriers count as free where over half of their orbital (or 35%, if that gives a whole number of them) lies on the host's few states nearest the edge, or nearly all on its nearest dozen, and the edge itself holds some. Two filled orbitals that share one such state evenly count as one. The plane waves reach 330 eV, with the PAW files Os_pv, Se_GW and W_sv. Levels are from the doped cell's valence edge, and their ranges are over the k-points that were run. The dopant's own are the states with over a quarter of their weight on it, within the energies that were looked at.", "known_error": "Which of a dopant's carriers are bound, and its own levels, weren't checked against measurements, and one dopant in a cell can't be a mixture of charge states. Mo on 6.25% of In₂O₃'s In sites has no free electrons here in HSE06, though measured Mo-doped films have 2 to 5×10²⁰ cm⁻³. In our tests on F in ZnO and Al in Si, a cutoff of 620 eV with finer grids moved the meta-GGAs' change of gap, Fermi level and mass by at most 1%. For Al in 54 atoms of Si, a finer k-mesh moved HSE06's by 3%, 1% and under 1%. The array's shape matters. For 147 dopants in two shapes of cell, scaled to one concentration, r²SCAN's change of gap differed by a median of 0.012 eV (28% of it), and for one in ten by over 0.04 eV, or more than its own size. ", "HSE06, a screened hybrid": {"k_mesh": "2×2×2, shifted off Γ", "spin": "It was run without spin.", "outcome": "It gives no free carriers.", "undoped_gap_eV": 1.497, "gap_change_eV": 0.047, "conduction_edge": {"shift_eV": -0.057, "weight_kept_percent": 85, "on_the_dopant_percent": 7.3, "split_between": [{"shift_eV": -0.144, "weight_percent": 25}, {"shift_eV": -0.088, "weight_percent": 21}, {"shift_eV": -0.003, "weight_percent": 28}, {"shift_eV": 0.074, "weight_percent": 10}]}, "valence_edge": {"shift_eV": -0.105, "weight_kept_percent": 82, "on_the_dopant_percent": 3.7, "split_between": [{"shift_eV": -0.103, "weight_percent": 82}, {"shift_eV": 0.264, "weight_percent": 14}]}, "gap_between_the_cell's_filled_and_empty_bands_at_the_k_points_run_eV": 0.891, "next_valleys": [{"band": "conduction", "at": "0.25 of the way from K to H", "from_the_edge_when_undoped_eV": 0.256, "change_eV": 0.032}, {"band": "valence", "at": "K", "from_the_edge_when_undoped_eV": 0.19, "change_eV": -0.028}], "conduction_band_at_the_level_that_one_electron_for_each_dopant_would_reach": {"slope_over_the_undoped_band's": 1.02, "with_only_the_seven_nearest_put_down_to_the_array": 1.03, "with_the_array's_own_slowing": 1.03, "weight_kept_percent": 74, "on_the_dopant_percent": 6.1, "mostly_in_its_shell": "d", "on_the_replaced_atom_when_undoped_percent": 3.2}, "impurity_bands_in_the_gap": [{"mean_eV": 0.48, "range_eV": [0.37, 0.55], "filled_percent": 100, "on_the_dopant_percent": 18, "on_its_neighbours_percent": 11, "can_hold_electrons": 2}], "energies_looked_at_eV": [-1.2, 2.9], "notes": ["The cell's own gap is narrower than that between these edges, since other states lie between them."]}, "r²SCAN, a meta-GGA": {"k_mesh": "5×5×5, through Γ", "spin": "It was run without spin.", "outcome": "It gives no free carriers.", "undoped_gap_eV": 1.136, "gap_change_eV": 0.026, "conduction_edge": {"shift_eV": -0.061, "weight_kept_percent": 83, "on_the_dopant_percent": 7.7, "split_between": [{"shift_eV": -0.156, "weight_percent": 24}, {"shift_eV": -0.099, "weight_percent": 19}, {"shift_eV": -0.008, "weight_percent": 29}, {"shift_eV": 0.068, "weight_percent": 11}]}, "valence_edge": {"shift_eV": -0.087, "weight_kept_percent": 86, "on_the_dopant_percent": 4.9, "split_between": [{"shift_eV": -0.087, "weight_percent": 86}, {"shift_eV": 0.309, "weight_percent": 10}]}, "gap_between_the_cell's_filled_and_empty_bands_at_the_k_points_run_eV": 0.444, "next_valleys": [{"band": "conduction", "at": "0.25 of the way from K to H", "from_the_edge_when_undoped_eV": 0.255, "change_eV": 0.032}, {"band": "valence", "at": "K", "from_the_edge_when_undoped_eV": 0.225, "change_eV": -0.035}], "conduction_band_at_the_level_that_one_electron_for_each_dopant_would_reach": {"slope_over_the_undoped_band's": 1.01, "with_only_the_seven_nearest_put_down_to_the_array": 1.01, "with_the_array's_own_slowing": 1.0, "weight_kept_percent": 71, "on_the_dopant_percent": 6.8, "mostly_in_its_shell": "d", "on_the_replaced_atom_when_undoped_percent": 3.2}, "impurity_bands_in_the_gap": [{"mean_eV": 0.53, "range_eV": [0.4, 0.61], "filled_percent": 100, "on_the_dopant_percent": 22, "on_its_neighbours_percent": 11, "can_hold_electrons": 2}], "dopant's_own_levels": [{"shell": "d", "lies": "in the conduction band", "mean_eV": 1.58, "range_eV": [1.25, 2.21], "filled_percent": 0, "on_the_dopant_percent": 31}], "energies_looked_at_eV": [-1.2, 2.4], "notes": ["The cell's own gap is narrower than that between these edges, since other states lie between them."]}, "TASK, a meta-GGA made for band gaps": {"k_mesh": "5×5×5, through Γ", "spin": "It was run without spin.", "outcome": "It gives no free carriers.", "undoped_gap_eV": 1.395, "gap_change_eV": 0.095, "conduction_edge": {"shift_eV": 0.008, "weight_kept_percent": 75, "on_the_dopant_percent": 2.9, "split_between": [{"shift_eV": -0.238, "weight_percent": 15}, {"shift_eV": -0.149, "weight_percent": 14}, {"shift_eV": -0.022, "weight_percent": 39}, {"shift_eV": 0.066, "weight_percent": 14}, {"shift_eV": 0.292, "weight_percent": 9}]}, "valence_edge": {"shift_eV": -0.088, "weight_kept_percent": 87, "on_the_dopant_percent": 4.7, "split_between": [{"shift_eV": -0.088, "weight_percent": 87}, {"shift_eV": 0.351, "weight_percent": 9}]}, "gap_between_the_cell's_filled_and_empty_bands_at_the_k_points_run_eV": 0.587, "next_valleys": [{"band": "conduction", "at": "0.25 of the way from K to H", "from_the_edge_when_undoped_eV": 0.096, "change_eV": 0.006}, {"band": "valence", "at": "K", "from_the_edge_when_undoped_eV": 0.222, "change_eV": -0.032}], "conduction_band_at_the_level_that_one_electron_for_each_dopant_would_reach": {"slope_over_the_undoped_band's": 1.02, "with_only_the_seven_nearest_put_down_to_the_array": 1.03, "with_the_array's_own_slowing": 1.0, "weight_kept_percent": 64, "on_the_dopant_percent": 4.4, "mostly_in_its_shell": "d", "on_the_replaced_atom_when_undoped_percent": 3.2}, "impurity_bands_in_the_gap": [{"mean_eV": 0.57, "range_eV": [0.44, 0.64], "filled_percent": 100, "on_the_dopant_percent": 23, "on_its_neighbours_percent": 11, "can_hold_electrons": 2}, {"mean_eV": 1.42, "range_eV": [1.23, 1.52], "filled_percent": 0, "on_the_dopant_percent": 26, "on_its_neighbours_percent": 11, "can_hold_electrons": 2}], "energies_looked_at_eV": [-1.2, 2.7], "notes": ["The cell's own gap is narrower than that between these edges, since other states lie between them."]}, "LAK, a meta-GGA made for gaps and bonding": {"k_mesh": "5×5×5, through Γ", "spin": "It was run without spin.", "outcome": "It gives no free carriers.", "undoped_gap_eV": 1.201, "gap_change_eV": 0.033, "conduction_edge": {"shift_eV": -0.061, "weight_kept_percent": 84, "on_the_dopant_percent": 7.6, "split_between": [{"shift_eV": -0.159, "weight_percent": 24}, {"shift_eV": -0.098, "weight_percent": 19}, {"shift_eV": -0.007, "weight_percent": 29}, {"shift_eV": 0.07, "weight_percent": 11}]}, "valence_edge": {"shift_eV": -0.094, "weight_kept_percent": 85, "on_the_dopant_percent": 4.7, "split_between": [{"shift_eV": -0.093, "weight_percent": 85}, {"shift_eV": 0.294, "weight_percent": 11}]}, "gap_between_the_cell's_filled_and_empty_bands_at_the_k_points_run_eV": 0.532, "next_valleys": [{"band": "conduction", "at": "0.25 of the way from K to H", "from_the_edge_when_undoped_eV": 0.262, "change_eV": 0.032}, {"band": "valence", "at": "K", "from_the_edge_when_undoped_eV": 0.222, "change_eV": -0.036}], "conduction_band_at_the_level_that_one_electron_for_each_dopant_would_reach": {"slope_over_the_undoped_band's": 1.02, "with_only_the_seven_nearest_put_down_to_the_array": 1.03, "with_the_array's_own_slowing": 1.02, "weight_kept_percent": 72, "on_the_dopant_percent": 7.0, "mostly_in_its_shell": "d", "on_the_replaced_atom_when_undoped_percent": 3.2}, "impurity_bands_in_the_gap": [{"mean_eV": 0.52, "range_eV": [0.39, 0.59], "filled_percent": 100, "on_the_dopant_percent": 22, "on_its_neighbours_percent": 11, "can_hold_electrons": 2}], "dopant's_own_levels": [{"shell": "d", "lies": "in the conduction band", "mean_eV": 1.67, "range_eV": [1.32, 2.32], "filled_percent": 0, "on_the_dopant_percent": 31}], "energies_looked_at_eV": [-1.2, 2.5], "notes": ["The cell's own gap is narrower than that between these edges, since other states lie between them."]}, "agreement": "The methods agree on the number of free carriers. At the undoped lattice the gap widens in HSE06, r²SCAN, TASK and LAK."}, "run_times": ["PBEsol relaxation of a doped cell in VASP, 6 runs (72 atoms): 591 to 1,576 s each on 16 vCPUs (AMD EPYC, Intel Xeon).", "r²SCAN+rVV10 relaxation of a doped cell in VASP, 4 runs (72 atoms): 929 to 2,962 s each on 32 vCPUs (AMD EPYC, Intel Xeon).", "r²SCAN bands of the doped cell in VASP (72 atoms): 2,180 s on 32 vCPUs (AMD EPYC).", "r²SCAN+rVV10 stress of the doped cell in VASP (72 atoms): 3,058 s on 32 vCPUs (AMD EPYC).", "r²SCAN+rVV10 stress of the undoped cell in VASP (72 atoms): 1,386 s on 32 vCPUs (AMD EPYC).", "r²SCAN bands of the undoped cell in VASP (72 atoms): 842 s on 32 vCPUs (AMD EPYC).", "TASK bands of the doped cell in VASP (72 atoms): 1,075 s on 32 vCPUs (AMD EPYC).", "TASK bands of the undoped cell in VASP (72 atoms): 864 s on 32 vCPUs (AMD EPYC).", "LAK bands of the doped cell in VASP (72 atoms): 1,735 s on 32 vCPUs (Intel Xeon).", "LAK bands of the undoped cell in VASP (72 atoms): 1,187 s on 32 vCPUs (AMD EPYC).", "HSE06 bands of the doped cell in VASP (72 atoms): 7,511 s on 32 vCPUs (Intel Xeon).", "HSE06 bands of the undoped cell in VASP (72 atoms): 7,902 s on 32 vCPUs (AMD EPYC)."]}